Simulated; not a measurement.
{"formula": "MgBeSn2As4", "space_group": "I-4", "property": "point defect", "of": {"defect": "Al on Be's site"}, "method": {"name": "r²SCAN+rVV10 supercell at one k-point, searched from several starting structures in PBEsol, corrected for its size, and set against HSE06's band edges", "program": "VASP 6.6.1, with our DFT code for the band edges and the permittivity, and pydefect 0.10.1 for the correction"}, "notes": ["Charges from +1 to −1 were calculated, in a supercell of 48 atoms whose images lie 10.9 Å apart. There, at one mean-value k-point, away from Γ, VASP relaxed ten defect structures with PBEsol, and then, with r²SCAN+rVV10, the best at each charge that the defect held. A relaxation stops, often at its first step in the second functional, once it is predicted to gain under 4 meV more in the first or 8 meV in the second, and that gain is counted. One that runs out of steps may have up to 50 meV left. The size correction (after Kumagai and Oba) uses a static permittivity of 13.0 to 13.3 by axis.", "Only the nearest neighbours are listed, so longer bonds may be left out.", "The remaining notes are on the crystal's structure and ground state.", "With spin–orbit coupling a gap in r²SCAN+rVV10 is usually too narrow, so it needn't be nearer the real one than the gap without."], "caution": "Some of these results are doubtful; see the notes after them.", "structure": {"cell": {"a": 5.787, "c": 11.729}, "sites": [["Mg", "2a", 0, 0, 0], ["Be", "2c", 0, 0.5, 0.25], ["Sn", "2b", 0, 0, 0.5], ["Sn", "2d", 0, 0.5, 0.75], ["As", "8g", 0.2217, 0.273, 0.1341]], "relaxed_in": "r²SCAN+rVV10", "starting_structure": "a calculated one from the Open Quantum Materials Database"}, "values": {"host_band_gap_eV": 1.27, "stable_charges": [1, 0], "transition_levels": [{"charges": "+1/0", "above_valence_band_eV": 1.26, "below_conduction_band_eV": 0.01, "kind": "shallow donor"}], "formation_energy_with_fermi_level_at_valence_band_top_eV": {"+1": -0.58, "0": 0.67}, "formation_energy_with_fermi_level_in_mid_gap_eV": 0.05, "growth_for_these_energies": {"favours_the_defect": "most", "chemical_potentials_from_elements_at_0_K_eV": {"Al": -1.11, "Be": -0.74}, "in_equilibrium_with": ["the phases into which the crystal would decompose, in its place", "solid BeSnAs₂ from the Materials Project", "solid AlAs from the Materials Project", "solid SnAs from the Materials Project"]}}, "ground_state": {"method": "r²SCAN+rVV10", "program": "our DFT code", "energy_above_hull_meV_per_atom": 23, "magnetic_order": "none"}, "notes_on_the_results": {"notes": ["Aligned by the mean electrostatic potential, HSE06's valence-band top lies 0.18 eV below r²SCAN+rVV10's, and its conduction-band bottom 0.17 eV above r²SCAN+rVV10's, whose gap is 0.91 eV with the supercell's settings. These values leave out spin–orbit coupling, which narrows the ground state's gap by 0.10 eV. Unless it is said below, a deep level stays put while those edges move, so its depth changes by that edge's shift.", "The level (+1/0) is shallow: no deeper state of its electron was found by a search that began in PBEsol, and a hydrogen-like model with a calculated band mass of 0.13 free-electron masses binds it by roughly 0.01 eV.", "At a charge of +1, it has 4 As at 2.44 Å, where Be had 4 As at 2.28 Å.", "These energies put the crystal 23 meV per atom above its competing phases of other formulas, which is within the functional's error, so it is taken as level with them, which narrows the chemical potentials' range or fixes them.", "At a charge of −1 the extra electrons spread widely from each of the search's usual starting structures that settled in PBEsol, whose conduction band lies too low. So four distorted starting structures were relaxed again at a k-point where that band lies 0.16 eV higher. The lowest structure that kept those electrons localised wasn't the best at that charge back at the usual k-point. A DX centre isn't ruled out.", "With the Fermi level less than 0.58 eV above the valence-band top its energy is below zero, so it would form until it had pushed the Fermi level back.", "The remaining notes are on the crystal's structure and ground state.", "At its size, the gap in r²SCAN+rVV10 is typically 20 to 40% too narrow, by our tests, and can be under half the real one."], "on_the_method": {"known_error": "Twenty donors' levels were 0.15 eV from measured ones on average, but the seven deeper than 0.1 eV were 0.4 off and the worst 1.4; formation energies were 0.5 eV off for Schottky and Frenkel pairs, nearly all in halides, and a like calculation of neutral oxygen vacancies was 0.8 eV off."}}, "run_times": {"this_property": ["Our DFT code, r²SCAN single point, 2 runs (8 atoms): 7 s (200 k-points) and 8 s (4×4×4 k-mesh) on 4 vCPUs.", "Our DFT code, r²SCAN single point with band energies, 2 runs (8 atoms, 128 k-points): 10 s (bands at 8 k-points) and 16 s (bands at 97 k-points) on 4 vCPUs.", "Our DFT code, HSE06 single point with band energies (8 atoms, 75 k-points, bands at 2 k-points): 49 s on 16 vCPUs (AMD EPYC).", "Our DFT code, r²SCAN single point with band energies (8 atoms, 5×5×5 k-mesh, bands at 4 k-points): 8 s on 4 vCPUs (Intel Xeon 6975P-C).", "Our DFT code, r²SCAN DFPT Γ-point phonons, permittivity and Born charges with their ground state (8 atoms, 128 k-points, 9×9×9 k-mesh for the density and further k-points of its own for the field's response): 9.2 min on 4 vCPUs (Intel Xeon Platinum 8259CL).", "pydefect, finite-size charge corrections, 10 runs: 2 to 3 s each on 4 vCPUs (AMD EPYC), summing to 28 s.", "Its runs, timed or not, include those on the perfect crystal, and any on an element, but not those behind its hull of competing phases."]}}